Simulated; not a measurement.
{"material": "Fm-3m NbN(100) on Pmmn CuTe(001)", "family": "joints between two conductors", "design": {"substrate": "CuTe", "film": "NbN", "fit": 1}, "method": "One abrupt interface between two stoichiometric slabs in vacuum, at 0 K, with the film strained to the substrate. Indices are on the axes of each space group's standard setting. Each crystal was relaxed beforehand in r²SCAN+rVV10 in VASP. The learned potential PET-MAD ranked its faces and endings, and with D3 chose the arrangement, and but for magnetic metals and some other magnets set the film's thinning and inner displacements and each slab's far face, which DFT holds as they are. r²SCAN+rVV10 in our DFT code (PAW, 480 eV, dipole correction) relaxed up to 6 Å on each side of the interface, and the same atoms of each slab alone, for up to three pairs of endings. The values are those of the pair with the highest work of separation less the cost of its two cuts, which is the potential's less what the bare slabs gain in DFT.", "check_against_measurements": {"summary": "The works were compared with published values for 30 pairs. The 6 pairs of solid elements, whose values rest on estimated surface energies, were 0.27 J/m² off (root mean square), but the 24 of a metal on a carbide, nitride or boride, mostly measured as liquid drops and then raised by 28% (the median by which the solid metals' calculated surface energies exceed their liquids' measured surface tensions), were 1.3 J/m² too high on average, and their differences hardly beat predicting none (1.15 against 1.26 J/m²). The work functions of 41 faces, nearly all of elements, were 0.31 eV off, and 0.11 eV too low on average. Works between other compounds, and the distance, are unchecked. About a fifth of the library was added after this comparison: most of its magnets, ordered alloys and semimetals, every crystal of over 24 atoms, and those with Pr, Nd or a noble gas.", "properties": {"work of separation": {"bar": "missed, with an error in a change of 1.18 J/m², against a bar of 0.45 and 1.44 for predicting no change", "least_change_taken_as_resolved": "1.45 J/m²"}, "contact potential": {"bar": "missed, with an error in a change of 0.41 eV, against a bar of 0.30 and 0.82 for predicting no change", "least_change_taken_as_resolved": "0.45 eV"}}}, "warnings": ["Nothing tests how far the two crystals would react in time, or whether this interface could be grown. Other faces, endings or oxygen contents can give very different values."], "substrate": {"formula": "CuTe", "space_group": "Pmmn", "lattice_lengths_A": [3.195, 3.984, 7.101], "face": "(001)", "cells_in_the_ending": 1, "outer_planes_before_relaxing": "Te, Cu at 1.7 Å, Cu at 2.2 Å", "on_the_relaxed_bare_face": "each element's outermost atom lies at a depth of 0.0 Å for Te and 1.7 Å for Cu", "bare_work_function_eV": 4.69}, "film": {"formula": "NbN", "space_group": "Fm-3m", "lattice_lengths_A": [4.404, 4.404, 4.404], "face": "(100)", "cells_in_the_ending": 1, "outer_planes_before_relaxing": "NbN, NbN at 2.2 Å", "on_the_relaxed_bare_face": "each element's outermost atom lies at a depth of 0.0 Å for N and 0.4 Å for Nb", "note": "The lattice lengths are the unstrained crystal's, and the bare levels the strained film's.", "bare_work_function_eV": 3.06}, "fit": "5 cells of NbN(100) on 4 of CuTe(001), with [011] along [100], in 50.9 Å² and 92 atoms; the film is strained by +2.6% and +2.4% in the plane and −0.7% along its normal", "values": {"work_of_separation_J_per_m2": 1.11, "shortest_distance_across_A": 2.99, "contact_potential_eV": -1.63}, "standard_errors": {}, "definitions": {"work_of_separation_J_per_m2": "The energy to part the interface into two relaxed slabs, with the film still strained.", "shortest_distance_across_A": "The shortest distance between an atom of the substrate and one of the film.", "contact_potential_eV": "The film's work function less the substrate's, on the bare faces that join."}, "search": ["the learned potential PET-MAD, with D3's dispersion, relaxed 32 placings, and has a work of separation of 1.11 J/m² for this one", "CuTe ends, before relaxing and in one cell of its face, in Te, Cu at 1.7 Å, Cu at 2.2 Å", "NbN ends, before relaxing and in one cell of its face, in NbN, NbN at 2.2 Å"], "other_endings": [], "bonding": "shortest distance across 2.99 Å (Nb–Te, the film's atom first); contacts within 1.17 times their covalent radii and 0.7 Å of both atoms' shortest: Nb–Te 9.8 per nm² at 2.99–3.27 Å", "structure": {"cell_A": [[3.195, 0.0, 0.0], [0.0, 15.938, 0.0], [0.0, 0.0, 38.4]], "symbols": "Te Cu Cu Te Te Cu Cu Te Te Cu Cu Te Te Cu Cu Te Te Cu Cu Te Te Cu Cu Te Te Cu Cu Te Te Cu Cu Te Nb N Nb N Nb N Nb N Nb N Nb N Nb N Nb N Nb N Nb N Nb N Nb N Nb N Nb N Nb N Nb N Nb N Nb N Nb N Nb N Nb N Nb N Nb N Nb N Nb N Nb N Nb N Nb N Nb N Nb N", "substrate_atoms": 32, "positions_from_the_learned_potential_A": [[1.6, 15.92, 6.91], [1.6, 1.98, 8.57], [0.01, 15.93, 9.09], [3.19, 1.98, 10.75], [1.6, 0.05, 13.94], [1.6, 1.98, 15.67], [0.0, 15.9, 16.07], [0.0, 1.99, 17.85], [1.6, 3.97, 6.91], [1.6, 5.96, 8.57], [0.01, 3.98, 9.09], [3.19, 5.97, 10.75], [1.6, 3.91, 13.93], [1.6, 5.99, 15.41], [0.0, 4.0, 16.06], [0.0, 6.1, 17.6], [1.6, 7.96, 6.91], [1.6, 9.95, 8.57], [0.01, 7.96, 9.09], [3.19, 9.95, 10.75], [1.6, 7.95, 13.73], [1.6, 9.95, 15.34], [0.0, 7.99, 15.86], [0.0, 9.95, 17.56], [1.6, 11.94, 6.91], [1.6, 13.93, 8.57], [0.01, 11.94, 9.09], [3.19, 13.94, 10.75], [1.6, 11.96, 13.73], [1.6, 13.9, 15.42], [0.0, 11.91, 15.86], [3.19, 13.79, 17.61], [1.61, 11.29, 31.23], [0.02, 12.89, 31.49], [0.01, 12.89, 29.31], [1.61, 11.29, 29.15], [1.6, 11.28, 27.0], [0.01, 12.88, 27.0], [0.0, 13.19, 24.89], [1.6, 11.64, 24.79], [1.6, 11.37, 22.52], [0.0, 13.05, 22.65], [0.01, 13.31, 20.51], [1.6, 11.61, 20.42], [1.61, 8.1, 31.23], [0.02, 9.7, 31.49], [0.01, 9.7, 29.31], [1.61, 8.11, 29.15], [1.6, 8.1, 27.0], [0.01, 9.69, 27.0], [0.01, 10.08, 24.9], [1.6, 8.44, 24.81], [1.6, 8.44, 22.49], [0.0, 9.91, 22.7], [3.19, 9.95, 20.5], [1.61, 8.28, 20.4], [1.61, 4.92, 31.23], [0.02, 6.51, 31.49], [0.01, 6.51, 29.31], [1.61, 4.92, 29.15], [1.6, 4.91, 27.0], [0.01, 6.5, 27.0], [0.0, 6.84, 24.9], [1.6, 5.29, 24.78], [1.6, 5.16, 22.53], [0.0, 6.82, 22.65], [0.02, 6.58, 20.52], [1.61, 5.09, 20.34], [1.61, 1.73, 31.23], [0.02, 3.32, 31.49], [0.01, 3.32, 29.31], [1.61, 1.73, 29.15], [1.6, 1.72, 27.0], [0.01, 3.32, 27.0], [0.01, 3.73, 24.92], [1.6, 2.12, 24.9], [1.6, 1.78, 22.75], [0.0, 3.5, 22.7], [0.01, 3.65, 20.63], [1.61, 1.99, 20.67], [1.61, 14.48, 31.23], [0.02, 0.14, 31.49], [0.01, 0.14, 29.31], [1.61, 14.48, 29.15], [1.6, 14.47, 27.0], [0.01, 0.13, 27.0], [0.0, 0.5, 24.87], [1.6, 14.8, 24.81], [1.6, 14.68, 22.52], [0.0, 0.27, 22.7], [0.0, 0.36, 20.61], [1.6, 14.82, 20.35]], "relaxed_positions_A": [[1.6, 15.92, 6.91], [1.6, 1.98, 8.57], [0.01, 15.93, 9.09], [3.19, 1.98, 10.75], [1.61, 0.02, 14.13], [1.63, 1.97, 15.83], [0.02, 15.91, 16.28], [0.02, 1.99, 18.06], [1.6, 3.97, 6.91], [1.6, 5.96, 8.57], [0.01, 3.98, 9.09], [3.19, 5.97, 10.75], [1.65, 3.89, 14.09], [1.65, 5.98, 15.56], [0.04, 3.96, 16.23], [0.1, 6.05, 17.77], [1.6, 7.96, 6.91], [1.6, 9.95, 8.57], [0.01, 7.96, 9.09], [3.19, 9.95, 10.75], [1.66, 7.96, 13.93], [1.64, 9.93, 15.56], [0.05, 7.98, 16.09], [0.05, 9.92, 17.8], [1.6, 11.94, 6.91], [1.6, 13.93, 8.57], [0.01, 11.94, 9.09], [3.19, 13.94, 10.75], [1.62, 11.93, 13.96], [1.62, 13.89, 15.61], [0.03, 11.89, 16.12], [3.18, 13.81, 17.81], [1.41, 11.36, 31.48], [-0.18, 12.95, 31.74], [-0.19, 12.95, 29.56], [1.41, 11.36, 29.4], [1.41, 11.35, 27.25], [-0.19, 12.95, 27.25], [0.02, 13.23, 25.16], [1.65, 11.58, 25.08], [1.54, 11.37, 22.81], [0.01, 12.98, 22.94], [-0.05, 13.34, 20.78], [1.59, 11.53, 20.78], [1.41, 8.17, 31.48], [-0.18, 9.77, 31.74], [-0.19, 9.76, 29.56], [1.41, 8.17, 29.4], [1.41, 8.16, 27.25], [-0.19, 9.76, 27.25], [0.17, 9.96, 25.18], [1.71, 8.38, 25.01], [1.48, 8.43, 22.76], [-0.09, 9.92, 23.0], [3.22, 9.79, 20.79], [1.69, 8.18, 20.61], [1.41, 4.98, 31.48], [-0.18, 6.58, 31.74], [-0.19, 6.58, 29.56], [1.41, 4.99, 29.4], [1.41, 4.98, 27.25], [-0.19, 6.57, 27.25], [0.12, 6.83, 25.16], [1.63, 5.27, 25.01], [1.51, 5.1, 22.78], [-0.05, 6.77, 22.88], [0.23, 6.58, 20.75], [1.76, 5.08, 20.56], [1.41, 1.79, 31.48], [-0.18, 3.39, 31.74], [-0.19, 3.39, 29.56], [1.41, 1.8, 29.4], [1.41, 1.79, 27.25], [-0.19, 3.38, 27.25], [-0.01, 3.77, 25.2], [1.54, 2.08, 25.2], [1.59, 1.84, 23.07], [-0.05, 3.48, 22.98], [0.11, 3.65, 20.88], [1.58, 1.94, 20.94], [1.41, 14.54, 31.48], [-0.18, 0.2, 31.74], [-0.19, 0.2, 29.56], [1.41, 14.55, 29.4], [1.41, 14.54, 27.25], [-0.19, 0.19, 27.25], [-0.08, 0.47, 25.07], [1.58, 14.79, 25.02], [1.64, 14.55, 22.77], [0.01, 0.26, 22.89], [-0.15, 0.33, 20.84], [1.5, 14.82, 20.56]], "largest_force_eV_per_A": 0.068}, "run_times": ["structure search with the learned potential PET-MAD and D3 (92 atoms): 160 s on 16 vCPUs (AMD EPYC).", "r²SCAN+rVV10 relaxation of a slab in our DFT code, 5 runs (32 to 92 atoms): 45 to 800 s each on 16 vCPUs (AMD EPYC).", "r²SCAN+rVV10 single point of a slab in our DFT code, 3 runs (32 to 92 atoms): 27 to 150 s each on 16 vCPUs (AMD EPYC)."]}